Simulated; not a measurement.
{"formula": "Cs2Ca2NpS6", "space_group": "C2/m", "property": "magnetic ground state among collinear orders", "method": {"name": "r²SCAN+rVV10", "program": "dft", "known_error": "On compounds of Ce, Yb and the actinides in our tests, it told rightly whether a magnet has a net moment or is an antiferromagnet in 29 of 41, and gave moments to 30 of 43 that have no magnetic order."}, "notes": ["The moments are spins alone, and a site's is that within a sphere whose radius is about 0.4 of its atom's shortest bond.", "A label such as S1 counts that element's sites, in the structure's order.", "The values with spin–orbit coupling rest on a further run, with no atom moved and the spins started along c. All the others leave it out. A small change in an actinide's spin doesn't show that the coupling matters little.", "A partly filled 5f shell has several states in r²SCAN, and a calculation can end in one that is up to 0.1 eV per atom above the lowest, with another gap and another ranking of the magnetic orders.", "The moments on neptunium are the spins alone, without the orbital moment, which opposes the spin and is usually as large or larger. The real moments on neptunium, and their order, may be quite different, or they may vanish.", "r²SCAN puts the filled 5f levels of neptunium too high and the empty ones too low, so the real gap may be much wider than r²SCAN's."], "caution": "Some of these results are doubtful; see the notes after them.", "values": {"magnetic_order": "antiferromagnetic", "kind_of_order_is_decided_in_this_method": true, "net_moment_μB_per_formula_unit": 0.0, "site_moments_μB": {"Np": [1.67, -1.67], "S1": [0.1, -0.1], "S2": [0.1, -0.1]}, "with_spin_orbit": {"sizes_of_spin_moments_μB": {"Np": 1.48}}, "without_it_on_the_same_k_points": {"sizes_of_spin_moments_μB": {"Np": 1.67}}, "list_of_orders": [{"order": "the ground state's order (spins opposed in half of the Np–Np pairs at 6.93 Å, all at 6.98 Å and all at 8.47 Å)", "energy_meV_per_magnetic_atom": -1.9}, {"order": "spins opposed in half of the Np–Np pairs at 6.93 Å, all at 6.98 Å and none at 8.47 Å", "energy_meV_per_magnetic_atom": -1.9}, {"order": "spins opposed in all of the Np–Np pairs at 6.93 Å, none at 6.98 Å and none at 8.47 Å", "energy_meV_per_magnetic_atom": -1.4}, {"order": "spins opposed in all of the Np–Np pairs at 6.93 Å, none at 6.98 Å and all at 8.47 Å", "energy_meV_per_magnetic_atom": -1.2}, {"order": "parallel spins", "energy_meV_per_magnetic_atom": 0}]}, "structure": {"cell": {"a": 6.978, "b": 11.98, "c": 8.471, "beta": 107.06}, "sites": [["Cs", "4g", 0, 0.1743, 0], ["Ca", "4h", 0, 0.3338, 0.5], ["Np", "2c", 0, 0, 0.5], ["S", "4i", 0.2387, 0, 0.3215], ["S", "8j", 0.2157, 0.1519, 0.6797]], "relaxed_in": "r²SCAN+rVV10", "starting_structure": "a calculated one from the Alexandria database"}, "ground_state": {"method": "r²SCAN+rVV10", "program": "dft", "energy_above_hull_meV_per_atom": 90}, "notes_on_the_results": {"notes": ["By their coarse meshes of k-points, the list's energies can be several meV off.", "Spins are opposed in half of the Np–Np pairs at 6.93 Å and in all at 6.98 Å. The spins form alternating (1 1 −1) layers, 5.4 Å apart. With its spins parallel, the net moment is 1.00 μB per formula unit, which counts the spin outside the spheres too.", "This is the lowest state found from seven collinear starts. The list's distances and energies, per Np, are from rougher runs with fewer k-points, on the structure relaxed from parallel spins. With the full k-points, and relaxed only where that promised a gain, this state lies 1.7 meV per Np below parallel spins. Relaxing this order promised next to no gain, so its structure is the one to which the parallel start relaxed. The list leaves out further states, from −0.3 up."]}}